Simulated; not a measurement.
{"formula": "KCeGeSe4", "space_group": "P2_1", "property": "orbital make-up of the electronic states", "method": {"name": "r²SCAN+rVV10, with Löwdin's projections of the states", "program": "our DFT code", "known_error": "In our tests on 61 crystals, our DFT code and VASP agreed within 0.05 eV on a centre and 1 point on a share nine times in ten, but another choice of orbitals often changes a share by 10 to 60% of itself, and typically moves a centre by 0.1 eV, or by 0.3 for an early metal's d and 0.7 for a metal's p."}, "notes": ["Our DFT code projects the states on free atoms' orbitals, made orthogonal by Löwdin's method, and our own script averages over energy, so counts and shares are approximate.", "A shell's centre is the mean energy of the middle 80% of its filled states, over all its element's atoms, and its marks are the means around their 10% and 90% points. Its count includes its share of the bonds, so a formally empty shell has one too.", "Energies are from the valence-band top, and states are counted down to −12 eV, or −17 for K 3p, Ce 5d, Ge 4s, Ge 4p and Se 4p. A shell may have gaps between its marks, so its centre is a mean and needn't be a level. Weight in a distant band can pull a mark far out, and the centre too.", "The shares of the highest filled and the lowest empty state are means over any states that are degenerate with them. Those within 0.3 eV can differ, since a flatter band nearby can outweigh that state.", "The rest of the states lies in shells that aren't named, such as most elements' outer s, or in no orbital, as between the atoms. Most metals' empty p shells aren't projected on, so their neighbours' counts and shares take in part of that weight.", "The d shell of Ce is wide enough to take in part of the neighbours' states, so its weight in the filled states can be too high.", "These states are calculated without spin–orbit coupling, which would split Ce 4f and Se 4p.", "The remaining notes are on the crystal's structure and ground state.", "r²SCAN leaves the 4f electron of trivalent Ce at the Fermi level, which can make an insulator a metal. A partly filled 4f shell has several states in r²SCAN, and a calculation can end in one that is up to 0.1 eV per atom above the lowest.", "r²SCAN+rVV10 can choose the wrong magnetic order, or give one to a crystal that really has none."], "caution": "The crystal's structure or ground state is in some doubt; see the notes after the results.", "values": {"filled_shells": {"K 3p": {"electrons_per_atom": 6.0, "centre_eV": -14.3, "lower_mark_eV": -14.5, "upper_mark_eV": -14.1}, "Ce 5d": {"electrons_per_atom": 1.7, "centre_eV": null, "lower_mark_eV": null, "upper_mark_eV": -1.8}, "Ce 4f": {"electrons_per_atom": 1.2, "centre_eV": -0.25, "lower_mark_eV": -2.0, "upper_mark_eV": 0.0}, "Ge 4s": {"electrons_per_atom": 1.2, "centre_eV": -10.3, "lower_mark_eV": -14.6, "upper_mark_eV": -8.0}, "Ge 4p": {"electrons_per_atom": 2.3, "centre_eV": null, "lower_mark_eV": null, "upper_mark_eV": -3.5}, "Se 4p": {"electrons_per_atom": 4.6, "centre_eV": -2.76, "lower_mark_eV": -5.1, "upper_mark_eV": -1.5}}, "shares_within_0.3_eV_of_the_valence_band_top_percent": {"Ce 4f": 97, "Se 4p": 2}, "shares_within_0.3_eV_of_the_conduction_band_bottom_percent": {"Ce 4f": 90, "Se 4p": 4, "Ce 5d": 2, "Ge 4s": 2, "the rest": 1}, "shares_of_the_highest_filled_state_percent": {"Ce 4f": 94, "Se 4p": 5, "Ce 5d": 1}, "shares_of_the_lowest_empty_state_percent": {"Ce 4f": 55, "Ge 4s": 15, "Se 4p": 15, "Ce 5d": 11, "Ge 4p": 1, "the rest": 4}, "other_spins_edge_below_the_valence_band_top_eV": 0.96, "other_spins_edge_above_the_conduction_band_bottom_eV": 0.18, "top_and_bottom_have_opposite_spins": false}, "structure": {"cell": {"a": 6.866, "b": 7.031, "c": 8.885, "beta": 107.93}, "sites": [["K", "2a", 0.2461, 0, 0.4381], ["Ce", "2a", 0.2659, 0.0106, 0.9431], ["Ge", "2a", 0.2838, 0.4752, 0.1841], ["Se", "2a", 0.0779, 0.4228, 0.9208], ["Se", "2a", 0.0865, 0.4723, 0.3549], ["Se", "2a", 0.4678, 0.732, 0.7656], ["Se", "2a", 0.4886, 0.75, 0.22]], "relaxed_in": "r²SCAN+rVV10", "starting_structure": "a calculated one from the Materials Project"}, "ground_state": {"method": "r²SCAN+rVV10", "program": "our DFT code", "energy_above_hull_meV_per_atom": 0, "magnetic_order": "ferromagnetic", "kind_of_order_is_decided_in_this_method": false}, "notes_on_the_results": {"notes": ["Part of Ce 5d lies far down, among the s bands, which pull its lower mark down to −12.2 eV, and can pull its centre too, which comes out at −3.83 eV, so neither is given as a value.", "Part of Ge 4p lies far down, among the s bands, which pull its lower mark down to −13.1 eV, and can pull its centre too, which comes out at −6.33 eV, so neither is given as a value.", "The highest energy at which K 3p holds most of the states is −14.07 eV, with no empty range between that and the next filled states.", "The remaining notes are on the crystal's structure and ground state.", "The magnetic order is undecided, since the lowest states are too close to rank with confidence.", "Beside the open 4f shell of trivalent Ce, the gap in r²SCAN+rVV10 usually opens at the 4f levels, and one of this size was typically a third of HSE06's in our tests."]}, "run_times": {"this_property": ["Our DFT code, r²SCAN+rVV10 single point with density of states (14 atoms, 80 k-points, 504-point k-mesh for the density of states, spin-polarised): 9.1 min on 16 vCPUs (AMD EPYC)."]}}